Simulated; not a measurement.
{"formula": "C13H10ClNO", "space_group": "P-1", "property": "spin–orbit splittings at the band edges", "method": {"name": "r²SCAN with spin–orbit coupling", "program": "dft", "known_error": "In our tests on 11 semiconductors with no atom heavier than tellurium, r²SCAN's split-off energies were typically 5% under the measured ones (in Carrier and Wei, arXiv:cond-mat/0403409), while its gaps are usually too narrow, and its spin splittings have had only one test against measurement (Sakano et al., arXiv:1205.3005)."}, "notes": ["The bands, and so the gap, were made self-consistent with spin–orbit coupling, with no atom moved.", "The crystal has an inversion, which with time reversal keeps every level twofold, so no band's spins are split.", "Coordinates of k are in the reciprocal axes of the conventional cell.", "The remaining notes are on the crystal's structure and ground state.", "In a crystal of molecules, the gap in r²SCAN+rVV10 was typically 35 to 45% narrower than by G₀W₀ in our tests."], "structure": {"cell": {"a": 5.39, "b": 7.402, "c": 13.276, "alpha": 104.2, "beta": 97.86, "gamma": 90.79}, "sites": [["C", "2i", 0.0357, 0.4154, 0.1584], ["C", "2i", 0.0708, 0.4897, 0.668], ["C", "2i", 0.1289, 0.593, 0.771], ["C", "2i", 0.1512, 0.6214, 0.3649], ["C", "2i", 0.2019, 0.9946, 0.6708], ["C", "2i", 0.2052, 0.0898, 0.7752], ["C", "2i", 0.2568, 0.5251, 0.1895], ["C", "2i", 0.3153, 0.6284, 0.293], ["C", "2i", 0.3907, 0.0271, 0.1799], ["C", "2i", 0.3912, 0.1195, 0.2844], ["C", "2i", 0.4047, 0.8896, 0.6405], ["C", "2i", 0.4077, 0.0782, 0.8501], ["C", "2i", 0.4181, 0.7863, 0.5301], ["H", "2i", 0.0364, 0.7442, 0.5055], ["H", "2i", 0.0431, 0.0061, 0.6133], ["H", "2i", 0.0495, 0.174, 0.7978], ["H", "2i", 0.2011, 0.4911, 0.6129], ["H", "2i", 0.2333, 0.038, 0.1219], ["H", "2i", 0.3, 0.6799, 0.7959], ["H", "2i", 0.2355, 0.2019, 0.3087], ["H", "2i", 0.3824, 0.5322, 0.1333], ["H", "2i", 0.4085, 0.1513, 0.9316], ["H", "2i", 0.4859, 0.7154, 0.3169], ["O", "2i", 0.3793, 0.2461, 0.5021], ["N", "2i", 0.1922, 0.7276, 0.4696], ["Cl", "2i", 0.0396, 0.7157, 0.9707]], "relaxed_in": "r²SCAN+rVV10", "starting_structure": "a measured one from the Crystallography Open Database"}, "values": {"r²SCAN_gap_without_the_coupling_eV": 3.27, "r²SCAN_gap_with_the_coupling_eV": 3.27, "valence_top_at": "near k = (0.12, 0.42, 0.25)", "conduction_bottom_at": "near k = (0.48, −0.42, 0)", "valence_spin_splitting_meV": 0, "valence_spin_splitting_coefficient_α_eV_Å": 0, "conduction_spin_splitting_meV": 0, "conduction_spin_splitting_coefficient_α_eV_Å": 0}, "ground_state": {"method": "r²SCAN+rVV10", "program": "dft", "energy_above_hull_meV_per_atom": 225, "magnetic_order": "none"}, "notes_on_the_results": {"notes": ["Without the coupling, neither edge is a threefold level that lies clear of the other bands, so no split-off energy is given.", "The remaining notes are on the crystal's structure and ground state.", "Its volume ends 7% smaller than in the measured structure from which it began. The calculation leaves out thermal and zero-point expansion."]}, "run_times": {"this_property": ["r²SCAN single point, 2 runs (52 atoms): 4 s (24 k-points) and 37 s (96 k-points) on 16 vCPUs.", "r²SCAN single point with band energies, 3 runs (52 atoms, 24 k-points): from 17 s (bands at 38 k-points) to 43 s (bands at 110 k-points) on 16 vCPUs (Intel Xeon), summing to 80 s.", "r²SCAN+SOC single point with band energies (52 atoms, 24 k-points, with a search for the band edges over many further k-points): 2.7 min on 16 vCPUs (Intel Xeon).", "Together these used 75 vCPU-minutes."]}}